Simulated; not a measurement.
{"formula": "LaNbSi3", "space_group": "P6_3/mmc", "property": "relaxed structure and formation energy", "method": {"name": "r²SCAN", "program": "dft", "known_error": "On alloys and other crystals with few anions or none in our tests, it missed measured formation enthalpies by 0.05 eV per atom and volumes by 1.5% on average. Its competing phases and elements may have used one too. Put on one zero, their energies agreed within 0.13 meV per atom in nine of ten, but about one magnetic run in fifty ended in another state."}, "notes": ["A learned potential took the relaxation's first steps, and DFT finished it. No distortion of lower symmetry was looked for, except any that an order of spins or orbitals brings, so the crystal may be unstable against one.", "The hull is built from a list of measured and predicted phases of these elements, in the same method. Most of those were relaxed by a learned potential and then loosely by DFT, which in a few left the potential's cell as it was.", "In our tests the cohesive energies of 22 transition metals missed by 0.4 eV per atom on average, and a compound carries its elements' errors in proportion.", "The states at the Fermi level are averaged over about 0.1 eV.", "The formation energy is relative to double hcp La, bcc Nb and diamond Si.", "Our list of phases has no other structure of this formula, so none was compared."], "structure": {"cell": {"a": 6.22, "c": 5.836}, "sites": [["La", "2c", "1/3", "2/3", 0.25], ["Nb", "2a", 0, 0, 0], ["Si", "6h", 0.7958, 0.5916, 0.25]], "relaxed_in": "r²SCAN", "before_relaxation": {"source": "a calculated one from the Alexandria database", "space_group": "P6_3/mmc", "cell": {"a": 6.224, "c": 5.827}, "sites": [["La", "2c", "1/3", "2/3", 0.25], ["Nb", "2a", 0, 0, 0], ["Si", "6h", 0.7962, 0.5924, 0.25]]}}, "values": {"formation_energy_eV_per_atom": -0.679, "energy_above_hull_meV_per_atom": 7, "cohesive_energy_eV_per_atom": 5.55, "band_gap_eV": 0.0, "states_at_fermi_level_per_eV_per_atom": 0.51, "unenhanced_sommerfeld_coefficient_mJ_per_K2_per_mol_of_atoms": 1.2, "density_g_per_cm3": 5.37, "volume_Å3_per_atom": 19.56, "magnetic_order": "none", "dimensions_of_bonding": 3, "is_polar": false, "nearest_neighbours_Å": {"Si–Si": 2.41, "Nb–Si": 2.64, "La–Si": 3.14}, "neighbours": {"La": "12 Si (6 at 3.14 and 6 at 3.23 Å) [distorted anticuboctahedron]", "Nb": "6 Si at 2.64 Å and 2 Nb at 2.92 Å", "Si": "2 Si at 2.41 Å, 2 Nb at 2.64 Å and 4 La (2 at 3.14 and 2 at 3.23 Å)"}, "shortest_distances_of_other_pairs_Å": {"La–Nb": 3.88}, "lowest_mixture_of_other_formulas": [{"formula": "La6Si11", "space_group": "P2_1/c", "share_of_atoms": 0.567, "formation_energy_eV_per_atom": -0.733, "structure_is_by_analogy": true}, {"formula": "NbSi2", "space_group": "P6_422", "share_of_atoms": 0.243, "formation_energy_eV_per_atom": -0.535, "structure_is_from": "the Materials Project"}, {"formula": "Nb5Si3", "space_group": "I4/mcm", "share_of_atoms": 0.191, "formation_energy_eV_per_atom": -0.738, "structure_is_from": "the Materials Project"}], "energy_above_that_mixture_meV_per_atom": 7}, "notes_on_the_results": {"notes": ["The relaxed crystal is itself among the listed phases, one from Alexandria.", "No lower state came from starting with parallel or opposed spins."]}, "run_times": {"relaxation_and_ground_state": ["The learned potential PET-MAD, first guess at the structure, which DFT may not use (10 atoms): 15 s on 4 vCPUs (AMD EPYC).", "r²SCAN single point, 7 runs (10 atoms): from 8 s (6×6×6 k-mesh, light settings) to 18 s (576 k-points) on 4 vCPUs (AMD EPYC), summing to 96 s.", "r²SCAN single point, 4 runs (20 atoms, 108 k-points, spin-polarised, light settings): 10 to 14 s each on 16 vCPUs (AMD EPYC), summing to 46 s.", "r²SCAN relaxation (10 atoms, 252 k-points, 5 steps): 16 s on 4 vCPUs (AMD EPYC).", "r²SCAN single point with band energies (10 atoms, 7×7×7 k-mesh, bands at 120 k-points): 12 s on 16 vCPUs (AMD EPYC).", "Together these used 24 vCPU-minutes."]}}